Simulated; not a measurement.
{"formula": "Nb6CP2", "space_group": "C2/m", "property": "optical response and colour of a metal", "method": {"name": "r²SCAN", "program": "dft", "known_error": "In our tests on 21 metals, its reflectance near 633 nm missed the measured one by 4 percentage points in the median, but by 19 to 28 in copper, TiN and AuAl₂, and in an earlier test by 38 in VN."}, "notes": ["The spectrum is that of independent particles, without local fields or spin–orbit coupling. The free electrons' damping isn't calculated, but taken as 0.1 eV. The transitions between bands are smeared by 0.1 eV, and their lifetimes, which would smooth peaks and dips, are left out.", "A reflectance is a flat surface's at normal incidence, and the colour is that of its mirror reflection in daylight. They and ε are means over polarisations. The film is free-standing and has that mean ε, and the sunlight is AM1.5G. The sphere is far smaller than the wavelength, and a value for a range is a mean over photon energy.", "The lowest plasmon is taken as the first energy at which ε₁ rises through zero with an ε₂ under 2, or under 5 if that zero is sharp. The strongest peak of energy loss can lie far higher. Over 8 eV ε₁ often grazes zero, so the plasmon can be many eV wide, and another zero could have counted. Its energy hasn't been tested against measurement."], "structure": {"cell": {"a": 10.448, "b": 3.349, "c": 7.817, "beta": 91.39}, "sites": [["Nb", "4i", 0.0476, 0, 0.7274], ["Nb", "4i", 0.3524, 0, 0.5664], ["Nb", "4i", 0.3664, 0, 0.9496], ["C", "2a", 0, 0, 0], ["P", "4i", 0.2623, 0, 0.2481]], "relaxed_in": "r²SCAN", "starting_structure": "a calculated one from the Alexandria database"}, "values": {"unscreened_plasma_energy_of_free_electrons_eV": 3.93, "least_unscreened_plasma_energy_over_polarisations_eV": 3.66, "polarisation_of_plasmon_and_onset": "in the direction in which the crystal conducts best", "lowest_plasmon_eV": 20.85, "interband_onset_eV": null, "reflectance_percent": {"450 nm": 53, "550 nm": 54, "633 nm": 56, "650 nm": 57}, "permittivity_at_633_nm": {"ε1": 2.0, "ε2": 26}, "interband_ε2": {"0.5 eV": 70, "0.75 eV": 50, "1 eV": 37, "1.25 eV": 35, "1.5 eV": 33, "2 eV": 25, "3 eV": 19, "5 eV": 12}, "colour_CIELAB": {"L*": 79, "a*": 1, "b*": 2, "C*": 2}, "sunlight_absorbed_by_an_opaque_piece_percent": 41, "daylight_through_a_10_nm_film_percent": 19, "width_of_hyperbolic_range_eV": 0.0, "absorption_of_a_small_sphere_in_water_um2_per_um3": {"400 to 700 nm": 11, "700 to 1350 nm": 4.1}, "mean_interband_ε2_from_800_to_2500_nm": 43}, "ground_state": {"method": "r²SCAN", "program": "dft", "energy_above_hull_meV_per_atom": 14, "magnetic_order": "none"}, "notes_on_the_results": {"notes": ["The free electrons' plasma energy is 3.93 eV (4.4 at 27° from c, 3.7 along b and 3.7 at 25° from a). The plasmon is given for light polarised in the direction in which the crystal conducts best. That polarisation's ε₁ first rises through zero at 1.16 eV, but with an ε₂ of 33 that is too damped to count as a plasmon. The lowest zero that is sharp, or has little loss, is the plasmon at 20.85 eV.", "For light polarised in the direction in which the crystal conducts best, the ε₂ of the transitions between bands is already over 1 at 0.3 eV, the lowest energy that is looked at, so no onset is given. A clear window, in which it stays under 1 just above the plasmon, is looked for only where the plasmon lies under 5 eV.", "At 633 nm, depending on the polarisation, the reflectance runs from 53 to 58%, a contrast of 5 points.", "The absorption of a small sphere of it in water has no strong, clear peak between 0.5 and 5 eV, but rises to 43 μm² per μm³ by 5 eV. The sphere's plasmon needs ε₁ near −3.5 and a small ε₂.", "From 3.36 eV to 4.86 eV, ε₁ is negative for one polarisation and positive for another, and that is the widest of several such stretches. But to count as hyperbolic it has to be larger in size than ε₂ in both, and no such range is 0.05 eV wide. Within that stretch it comes nearest at 4.64 eV, where ε is −1.2 + 13i along b and 1.1 + 13i at 8° from a."]}, "run_times": {"this_property": ["r²SCAN single point with independent-particle optics (9 atoms, 432 k-points, 216-point k-mesh for the optics, 120 bands, k·p interpolation between the k-points): 1.8 min on 4 vCPUs (AMD EPYC)."]}}